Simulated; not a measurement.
{"formula": "YIrCuSi2", "space_group": "I-4m2", "property": "Mössbauer parameters", "of": {"nucleus": "193Ir"}, "method": {"name": "r²SCAN", "program": "dft", "known_error": "These runs use's own PAW data, which differ from the ground state's."}, "notes": ["Spin–orbit coupling is left out, which can move the gradients at and beside Ir. In our tests it moved some heavy elements' by next to nothing, and Bi's in Bi₂Se₃ by over half.", "The line was fitted to shifts from −2.26 to +0.26 mm/s, so one outside that range may be further off."], "values": {"sites": {"Ir": {"isomer_shift_mm_per_s": 0.35, "quadrupole_splitting_mm_per_s": -2.21, "Vzz_1e21_V_per_m2": -14.3, "asymmetry": 0, "Vzz_axis": "along c"}}}, "structure": {"cell": {"a": 4.028, "c": 9.916}, "sites": [["Y", "2a", 0, 0, 0], ["Ir", "2c", 0, 0.5, 0.25], ["Cu", "2d", 0, 0.5, 0.75], ["Si", "4e", 0, 0, 0.3799]], "relaxed_in": "r²SCAN", "starting_structure": "a calculated one from the Alexandria database"}, "ground_state": {"method": "r²SCAN", "program": "dft", "energy_above_hull_meV_per_atom": 74, "magnetic_order": "none"}, "notes_on_the_results": {"notes": ["The parameters are for atoms at rest. Velocities are for the γ ray of 73 keV. The splitting has the sign of eQVzz, for the ground level's tabulated quadrupole moment Q of +751 mb (Stone, IAEA, INDC(NDS)-0833, 2021).", "By Löwdin's projections in the DFT code, Ir's d orbitals hold 8.20 electrons, and dxy + dx²−y² − (dxz + dyz)/2 − dz² is −0.06, with z along the axis of Vzz. These counts move charge from anions to cations, so they compare only between sites with like neighbours, and to about 0.03 electron. A positive imbalance makes Vzz more positive, but uneven p orbitals, which aren't counted, often outweigh it.", "The isomer shift is against Ir metal, from the density at the nucleus by a straight line that is fitted to the measured shifts of 7 sites. So few sites make the known error itself unsure, and five of them are complex ions, which we calculated in salts of our own choice."]}, "run_times": {"this_property": ["r²SCAN single point with electric field gradients (5 atoms, 4,800 k-points): 56 s on 4 vCPUs (Intel Xeon).", "r²SCAN single point with electric field gradients on a coarser k-mesh as a check (5 atoms, 2,304 k-points): 25 s on 4 vCPUs (Intel Xeon).", "r²SCAN single point (5 atoms, 1,125 k-points): 16 s on 4 vCPUs (Intel Xeon).", "Together these used 6.5 vCPU-minutes."]}}